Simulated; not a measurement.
{"formula": "TlTiF4", "space_group": "C2/c", "property": "band gap", "method": {"name": "HSE06, without phonons or spin–orbit coupling, but for the values that name the coupling", "program": "dft", "known_error": "In our tests on 44 magnetic insulators of 3d metals, HSE06 missed the measured gap, mostly an edge of absorption, by 0.7 eV on average, and was usually too wide."}, "notes": ["HSE06's band edges were sought on its k-mesh, at points where the ground state's bands lie at or near their edges, and where its own levels pointed to a narrower gap. So a place that symmetry doesn't fix is usually taken from those bands, and is only rough.", "Excitations within a partly filled d shell can absorb light far below this gap.", "That is with the moments along c, and is only an estimate, since a magnet's band edges may be other states in the two methods.", "Coordinates of k are in the reciprocal axes of the conventional cell.", "The remaining notes are on the crystal's structure and ground state.", "r²SCAN+U can choose the wrong magnetic order, or give one to a crystal that really has none.", "A U can give moments to a compound with one d electron that really has none, as it does the metal SrVO₃, and VO₂, whose ions really pair."], "structure": {"cell": {"a": 13.408, "b": 5.304, "c": 5.552, "beta": 109.39}, "sites": [["Tl", "4e", 0, 0.2226, 0.25], ["Ti", "4c", 0.25, 0.25, 0], ["F", "8f", 0.1086, 0.367, 0.9207], ["F", "8f", 0.2082, 0.0545, 0.6669]], "relaxed_in": "r²SCAN+U (U = 1.4 eV on Ti)", "starting_structure": "a calculated one, made by putting other elements into a structure from the Materials Project or the Crystallography Open Database and relaxing it with the learned potential PET-OMat"}, "values": {"band_gap_eV": 3.19, "gap_type": "indirect", "valence_top_at": "zone-boundary point k = (0, 0, 0.5)", "conduction_bottom_at": "zone-boundary point k = (0.5, 0.5, −0.5)", "least_direct_gap_eV": 3.24, "least_direct_gap_at": "near k = (0.29, 0.39, 0.36)", "band_gap_with_spin_orbit_eV": 3.04, "sizes_of_the_largest_moments_within_atomic_spheres_μB": {"Ti": 0.7}}, "ground_state": {"method": "r²SCAN+U", "program": "dft", "energy_above_hull_meV_per_atom": 0, "band_gap_eV": 2.16, "band_gap_with_spin_orbit_eV": 2.0, "magnetic_order": "antiferromagnetic"}, "notes_on_the_results": {"notes": ["The gap with spin–orbit coupling is HSE06's, less the 0.15 eV that the coupling takes from the gap in r²SCAN+U on this structure."]}, "run_times": {"this_property": ["HSE06 single point with band energies (12 atoms, 48 k-points, bands at 7 k-points, spin-polarised): 48 s on 16 vCPUs (Intel Xeon)."]}}